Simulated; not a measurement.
{"formula": "Cu2CdSiS4", "space_group": "I-42m", "property": "Seebeck coefficient against doping and temperature", "of": {"carriers": "holes"}, "method": {"name": "Boltzmann equation at a constant relaxation time, on r²SCAN's bands with spin–orbit coupling", "program": "The DFT code and BoltzTraP2 26.3.1", "known_error": "In our only tests with gaps over 1 eV in r²SCAN, on three oxides and TiCoSb, whose gaps reach 2.2 eV, it fell short of all 14 measured coefficients, typically by a third."}, "notes": ["BoltzTraP2 interpolated the bands from 172 k-points that symmetry leaves distinct, and misses further points near the edges by about 2 meV.", "Each mass is that of one parabolic band with as many holes and the same conductivity or Seebeck coefficient.", "The values without an axis are for grains of all orientations side by side.", "While one sign of carrier conducts, the coefficient depends on how the relaxation time changes with energy, and not on its length. The second set of values has scattering in proportion to the density of states, which in doped crystals missed measurements by more, nearly always falling short, and sometimes had the wrong sign.", "Doping only moves the Fermi level in the static crystal's bands, which is crude at 10²¹ per cm³. Phonon drag and polarons are left out, and whether the crystal can be so doped or so heated isn't calculated.", "The remaining notes are on the crystal's structure and ground state.", "r²SCAN puts Cu's and Ag's filled d levels too high, so such a compound's gap is typically 0.6 to 1.1 eV too narrow, and can close."], "caution": "Some of these results are doubtful; see the notes after them.", "values": {"net_doping_per_cm3": [1e+18, 1e+19, 1e+20, 1e+21], "seebeck_coefficient_microvolt_per_K": {"300 K": [607, 412, 239, 116], "600 K": [759, 562, 367, 194], "900 K": [817, 622, 425, 234]}, "seebeck_coefficient_with_scattering_by_density_of_states_microvolt_per_K": {"300 K": [468, 276, 120, 34], "600 K": [623, 425, 237, 94], "900 K": [573, 512, 319, 149]}, "seebeck_coefficient_by_axis_microvolt_per_K": {"a": {"300 K": [610, 415, 242, 122], "600 K": [766, 568, 374, 200], "900 K": [823, 627, 430, 239]}, "c": {"300 K": [600, 405, 231, 103], "600 K": [742, 544, 350, 176], "900 K": [802, 607, 410, 221]}}, "conductivity_over_relaxation_time_1e18_per_ohm_m_s": {"300 K": [0.021, 0.21, 2.1, 20], "600 K": [0.018, 0.18, 1.8, 17], "900 K": [0.016, 0.16, 1.5, 15]}, "conductivity_over_relaxation_time_by_axis_1e18_per_ohm_m_s": {"a": {"300 K": [0.022, 0.22, 2.1, 21], "600 K": [0.02, 0.2, 2.0, 19], "900 K": [0.017, 0.17, 1.7, 16]}, "c": {"300 K": [0.02, 0.2, 1.9, 17], "600 K": [0.016, 0.16, 1.5, 14], "900 K": [0.012, 0.12, 1.2, 11]}}, "undoped_seebeck_coefficient_microvolt_per_K": {"900 K": -550}, "undoped_seebeck_coefficient_with_scattering_by_density_of_states_microvolt_per_K": {"900 K": -746}, "undoped_seebeck_coefficient_by_axis_microvolt_per_K": {"a": {"900 K": -543}, "c": {"900 K": -568}}, "undoped_conductivity_over_relaxation_time_1e18_per_ohm_m_s": {"900 K": 0.0018}, "undoped_conductivity_over_relaxation_time_by_axis_1e18_per_ohm_m_s": {"a": {"900 K": 0.0019}, "c": {"900 K": 0.0015}}, "undoped_carriers_of_each_sign_per_cm3": {"900 K": 1.5e+16}, "fermi_level_below_the_valence_band_top_eV": {"300 K": [-0.1, -0.04, 0.03, 0.14], "600 K": [-0.29, -0.17, -0.05, 0.1], "900 K": [-0.51, -0.33, -0.15, 0.04]}, "conductivity_mass_in_electron_masses": {"300 K": [1.3, 1.3, 1.4, 1.4], "600 K": [1.5, 1.5, 1.5, 1.7], "900 K": [1.8, 1.8, 1.8, 1.9]}, "seebeck_mass_in_electron_masses": {"300 K": [2.4, 2.5, 2.9, 4.3], "600 K": [3.9, 3.9, 4.0, 4.5], "900 K": [4.2, 4.2, 4.2, 4.3]}, "highest_power_factor_over_relaxation_time_1e10_W_per_m_K2_s": {"300 K": 26, "600 K": 64, "900 K": 81}, "doping_at_that_power_factor_per_cm3": {"300 K": 1e+21, "600 K": 1e+21, "900 K": 1e+21}, "seebeck_coefficient_at_that_power_factor_microvolt_per_K": {"300 K": 116, "600 K": 194, "900 K": 234}, "gap_of_these_bands_eV": 1.38}, "structure": {"cell": {"a": 5.457, "c": 10.252}, "sites": [["Cu", "4d", 0, 0.5, 0.25], ["Cd", "2a", 0, 0, 0], ["Si", "2b", 0, 0, 0.5], ["S", "8i", 0.2186, 0.2186, 0.3705]], "relaxed_in": "r²SCAN", "starting_structure": "a calculated one from the Alexandria database"}, "ground_state": {"method": "r²SCAN", "program": "dft", "energy_above_hull_meV_per_atom": 0, "magnetic_order": "none"}, "notes_on_the_results": {"notes": ["The bands have a gap of 1.38 eV, against a gap of 1.40 eV without spin–orbit coupling.", "Within 0.3 eV of their top, the valence bands have maxima at Γ (one valley), at Γ (one valley, 0.04 eV lower), at the zone-boundary point k = (0.5, 0.5, 0) (2 valleys, in one spin–orbit branch, 0.13 eV lower), at the zone-boundary point k = (0.5, 0.5, 0) (2 valleys, in one spin–orbit branch, 0.15 eV lower) and further off at other points. Here k is in the reciprocal axes of the conventional cell. Valleys with a barrier of under 15 meV between them count as one. Where the coupling parts the spins, a valley that is named for a point may lie beside it.", "At 900 K and light doping, the undoped crystal's own electrons and holes shrink the second set's values, which then hang on the gap.", "The undoped values hang on the gap, and the coefficient above all on the assumption that electrons and holes have the same relaxation time. At 900 K they hold only for a perfect crystal, since a real one's defects can outnumber so few carriers. At 900 K the coefficient can be tens of μV/K off, since the sums count no state over 18 kT from the Fermi level. At 300 and 600 K the gap is too wide for the sums to give them.", "The highest power factor is sought among the dopings of 10¹⁷ to 10²¹ per cm³ that give the coefficient the carriers' own sign, and leave the Fermi level within 0.5 eV of the gap. At 300, 600 and 900 K it is still rising at one of those limits."]}, "run_times": {"this_property": ["r²SCAN+SOC single point with band energies, 3 runs (8 atoms, 75 k-points): from 11 s (bands at 30 k-points) to 21 s (bands at 99 k-points) on 16 vCPUs (AMD EPYC), summing to 50 s.", "BoltzTraP2, band interpolation and Boltzmann transport (8 atoms, 14 bands, 172 irreducible k-points): 7 s on 4 vCPUs (AMD EPYC).", "BoltzTraP2, band interpolation and search for valleys (8 atoms, 14 bands, 172 irreducible k-points): 4 s on 4 vCPUs (AMD EPYC).", "Together these used 14 vCPU-minutes."]}}